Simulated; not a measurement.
{"formula": "ZrCoGe3", "space_group": "Pbcm", "property": "Bader charges", "method": {"name": "r²SCAN, with Bader's analysis of the density", "program": "our DFT code", "known_error": "In our tests on over 100 crystals, our DFT code's and VASP's mean charges of an element differed by 0.01 e in the median, and by about 0.3 e at most, in perchlorates, where our DFT code's match a calculation with all the electrons."}, "notes": ["Sites are numbered by element in the order of the structure's list, and are given only where an element's atoms differ by 0.05 e or more.", "A Bader charge is not an oxidation state: in a salt it's usually smaller, and in an alloy it also counts how the atoms share the space.", "Our own script averages the atoms' charges, and gives any maximum of the density on a bond between two like atoms of a non-metal or metalloid to those atoms.", "Electrons between the atoms, as in an electride, count as an atom's unless the density has a maximum there.", "The remaining notes are on the crystal's structure and ground state.", "r²SCAN puts the magnetic metals Cr, Fe and Co too low in energy beside many of their compounds, so one that has been made can seem unstable, most of all where that element is among its competing phases.", "r²SCAN can give a metal moments that are too large, or that the real one lacks, and can choose the wrong order."], "caution": "The crystal's structure or ground state is in some doubt; see the notes after the results.", "values": {"mean_charges_e": {"Zr": 1.53, "Co": -0.28, "Ge": -0.42}, "charges_of_unlike_sites_e": {"Ge1": -0.6, "Ge2": -0.67, "Ge3": 0.02}, "mean_basin_volumes_Å3": {"Zr": 14.2, "Co": 11.8, "Ge": 18.4}}, "structure": {"cell": {"a": 11.302, "b": 5.393, "c": 5.328}, "sites": [["Zr", "4d", 0.194, 0.0024, 0.25], ["Co", "4c", 0.3962, 0.25, 0], ["Ge", "4c", 0.0011, 0.25, 0], ["Ge", "4d", 0.2776, 0.5184, 0.25], ["Ge", "4d", 0.4421, 0.8964, 0.25]], "relaxed_in": "r²SCAN", "starting_structure": "a calculated one from the Alexandria database"}, "ground_state": {"method": "r²SCAN", "program": "our DFT code", "energy_above_hull_meV_per_atom": 24, "magnetic_order": "antiferromagnetic", "kind_of_order_is_decided_in_this_method": false}, "notes_on_the_results": {"notes": ["The remaining notes are on the crystal's structure and ground state.", "The magnetic order is undecided, since the lowest states are too close to rank with confidence."]}, "run_times": {"this_property": ["Our DFT code, r²SCAN single point with Bader charges (20 atoms, 294 k-points, spin-polarised): 4.3 min on 16 vCPUs (Intel Xeon)."]}}